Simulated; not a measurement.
{"formula": "Sb4(P2Se6)3", "space_group": "P2_1/c", "property": "point defect", "of": {"defect": "O on Se's site", "site": ["Se", "4e", 0.4327, 0.1423, 0.3829]}, "method": {"name": "HSE06 supercell at one k-point, with the atoms held where r²SCAN+rVV10 left them after a search in PBEsol, and corrected for its size", "program": "VASP 6.6.1, with our DFT code for the band gap and the permittivities, and pydefect 0.10.1 for the correction", "known_error": "This sort of defect wasn't checked systematically, but donors' levels deeper than 0.1 eV were 0.3 eV from measured ones on average, and anion vacancies' 0.5 eV; it binds localised holes less deeply than our study in r²SCAN, by up to 2 eV in the widest gaps."}, "notes": ["An electron that might trap itself beside it wasn't sought. Only the nearest neighbours are listed, so longer bonds may be left out.", "The remaining notes are on the crystal's structure and ground state.", "The gap in r²SCAN+rVV10 is typically 20 to 30% too narrow, by our tests."], "values": {"host_band_gap_eV": 2.07, "stable_charges": null, "transition_levels": [{"charges": "0/-2", "above_valence_band_eV": null, "below_conduction_band_eV": null}]}, "structure": {"cell": {"a": 9.553, "b": 7.49, "c": 22.884, "beta": 113.64}, "sites": [["Sb", "4e", 0.0531, 0.0906, 0.343], ["Sb", "4e", 0.3896, 0.2129, 0.6422], ["P", "4e", 0.0752, 0.0704, 0.1439], ["P", "4e", 0.2472, 0.6491, 0.6856], ["P", "4e", 0.4229, 0.5477, 0.9513], ["Se", "4e", 0.1255, 0.1526, 0.0608], ["Se", "4e", 0.1483, 0.0537, 0.8811], ["Se", "4e", 0.1491, 0.2258, 0.7176], ["Se", "4e", 0.1578, 0.6498, 0.1077], ["Se", "4e", 0.1985, 0.5766, 0.9575], ["Se", "4e", 0.2242, 0.7487, 0.2698], ["Se", "4e", 0.4327, 0.1423, 0.3829], ["Se", "4e", 0.4739, 0.5356, 0.7025], ["Se", "4e", 0.4823, 0.1834, 0.053]], "relaxed_in": "r²SCAN+rVV10", "starting_structure": "a calculated one from the Materials Project"}, "ground_state": {"method": "r²SCAN+rVV10", "program": "our DFT code", "energy_above_hull_meV_per_atom": 0, "magnetic_order": "none"}, "notes_on_the_results": {"notes": ["Charges from +2 to −2 were calculated, in a supercell of 112 atoms whose images lie 12.1 Å apart. There, at one mean-value k-point, away from Γ, VASP relaxed 20 defect structures with PBEsol, and then, with r²SCAN+rVV10, the best at each charge that the defect held. A relaxation stops, often at its first step in the second functional, once it is predicted to gain under 4 meV more in the first or 8 meV in the second, and that gain is counted. One that runs out of steps may have up to 50 meV left. The size correction (after Kumagai and Oba) uses a static permittivity of 13 to 50 by axis. Of three sites it is on the one that is lowest at a charge of 0, by 0.03 and 0.10 eV in PBEsol. Its other charges were started only there, and on another site its levels may differ. Of the nine sites that Se has, only three were calculated.", "VASP then ran HSE06 on three of the defect's structures and on the perfect cell, with the atoms held. Those are the states that were stable in r²SCAN or might become so, and the hybrid hasn't tested any other charge. The valence-band top is the perfect cell's highest level, moved by r²SCAN's step from its k-point to the true top, and the gap of 2.1 eV is HSE06's by our DFT code. These values leave out spin–orbit coupling, which narrows the ground state's gap by 0.04 eV.", "As the Fermi level rises through the gap, the defect's charge seems to go from 0 to −2. (0/−2) isn't settled: at a charge of −1, its hole might trap itself in so polar a crystal, and no distortion that would trap it was calculated. Whatever that state's energy, the charges 0 and −2 cross 1.71 eV above the valence-band top and 0.36 eV below the conduction-band bottom. The charge of 0 may not be stable at all, since the state at a charge of −1 may lie lower. No positive state was found to be stable in the gap (though the crossing (+1/0) lies only 0.07 eV inside the valence band).", "Counting from the valence-band top, the study from r²SCAN+rVV10's energies, in the same gap, has (+1/0) at 0.05 eV; (0/−2) unsettled at 1.65 eV. That study's energy at a charge of +1 isn't plain r²SCAN's, whose self-interaction tends to spread a carrier. The trapped hole's energy is taken from its orbital, as calculated in the same structure without that carrier.", "At a charge of 0, it has 1 P at 1.49 Å, where Se had 1 P at 2.15 Å, and lies 0.7 Å off the site. At a charge of −2, it has 1 P at 1.56 Å, where Se had 1 P at 2.15 Å, and lies 1.1 Å off the site, and 2 Sb atoms have moved 0.8 to 0.9 Å off their sites."]}, "run_times": {"this_property": ["Our DFT code, r²SCAN single point, 2 runs (56 atoms): 18 s (9 k-points) and 47 s (32 k-points) on 16 vCPUs (AMD EPYC).", "Our DFT code, r²SCAN single point with band energies, 4 runs (56 atoms): from 33 s (18 k-points, bands at 4 k-points) to 1.9 min (9 k-points, bands at 32 k-points) on 16 vCPUs, summing to 4.7 min.", "Our DFT code, HSE06 single point with band energies (56 atoms, 4 k-points, bands at 3 k-points): 2.7 h on 32 vCPUs (AMD EPYC).", "Our DFT code, r²SCAN DFPT Γ-point phonons, permittivity and Born charges with their ground state (56 atoms, 12 k-points, 24-point k-mesh for the density and further k-points of its own for the field's response): 22 min on 16 vCPUs (AMD EPYC).", "Our DFT code, r²SCAN DFPT Γ-point phonons with their ground state (56 atoms, 40 k-points): 34 min on 16 vCPUs (AMD EPYC).", "pydefect, finite-size charge corrections, 29 runs: 2 to 13 s each on 4 vCPUs, summing to 2.1 min.", "Its runs, timed or not, include those on the perfect crystal, and the semilocal search for the defect's structures."]}}